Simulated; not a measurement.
{"formula": "Sc4GeSiN", "space_group": "Cmcm", "property": "Bader charges", "method": {"name": "r²SCAN, with Bader's analysis of the density", "program": "our DFT code", "known_error": "In our tests on over 100 crystals, our DFT code's and VASP's mean charges of an element differed by 0.01 e in the median, and by about 0.3 e at most, in perchlorates, where our DFT code's match a calculation with all the electrons."}, "notes": ["A Bader charge is not an oxidation state: in a salt it's usually smaller, and in an alloy it also counts how the atoms share the space.", "Our own script averages the atoms' charges, and gives any maximum of the density on a bond between two like atoms of a non-metal or metalloid to those atoms.", "Electrons between the atoms, as in an electride, count as an atom's unless the density has a maximum there."], "caution": "The crystal's structure or ground state is in some doubt; see the notes after the results.", "values": {"mean_charges_e": {"Sc": 1.57, "Ge": -2.14, "Si": -2.2, "N": -1.96}, "mean_basin_volumes_Å3": {"Sc": 11.4, "Ge": 34.0, "Si": 34.2, "N": 13.3}}, "structure": {"cell": {"a": 5.976, "b": 14.241, "c": 5.975}, "sites": [["Sc", "4c", 0, 0.0845, 0.25], ["Sc", "4c", 0, 0.4144, 0.25], ["Sc", "8d", 0.25, 0.25, 0], ["Ge", "4c", 0, 0.6093, 0.25], ["Si", "4c", 0, 0.8894, 0.25], ["N", "4c", 0, 0.2509, 0.25]], "relaxed_in": "r²SCAN", "starting_structure": "a calculated one from the Alexandria database"}, "ground_state": {"method": "r²SCAN", "program": "our DFT code", "energy_above_hull_meV_per_atom": 83, "magnetic_order": "ferromagnetic", "kind_of_order_is_decided_in_this_method": false}, "notes_on_the_results": {"notes": ["The remaining notes are on the crystal's structure and ground state.", "The magnetic order is undecided, since the lowest states are too close to rank with confidence. DFT often gives a metal weak moments that the real one lacks, so this one's may not be real."]}, "run_times": {"this_property": ["Our DFT code, r²SCAN single point with Bader charges (14 atoms, 420 k-points, spin-polarised): 59 s on 16 vCPUs (Intel Xeon)."]}}